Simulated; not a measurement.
{"material": "amorphous Lu₀.₉Si₀.₁O₁.₅₅ on 4H-SiC", "family": "amorphous insulators on GaN and silicon carbide", "design": {"channel": "4H-SiC", "host": "Lu", "guest": "Si", "share": 0.1, "nitrogen": 0}, "what": "one periodic stack of amorphous Lu₀.₉Si₀.₁O₁.₅₅ and 4H-SiC(0001), with two interfaces", "formula": "Lu34C120H24O71Si124", "method": "Quenched from the melt with the learned potential PET-MAD, and partly relaxed in r²SCAN with the channel's inner planes held. The barriers use this stack's line-up, HSE06 edges for the channel, and dielectric-dependent PBE0 edges for the vibrating glass. The channel is two mirrored halves, whose backs are capped with hydrogen and face each other across a gap.", "check_against_measurements": {"summary": "Barriers for holes were compared with 18 photoemission values from three groups, mostly of simple oxides on GaN. A change of insulator within one group's values was 0.63 eV off, against 1.03 eV for predicting no change, but among the metal oxides alone it was hardly better than predicting no change. Barriers for electrons failed the same check (1.6 eV off, no better than no change), and oxynitrides, the interface's own dipole and the other properties are unchecked.", "properties": {"barrier for holes": {"bar": "missed, with an error in a change of 0.63 eV, where 0.5 was allowed and predicting no change gives 1.03", "least_change_taken_as_resolved": "0.65 eV"}}, "failed": {"barrier for electrons": "an error in a change of 1.63 eV, against a bar of 0.50 and 1.60 for predicting no change"}}, "known_limit": "Against 12 measured cases on GaN and SiC, ten of this method's conduction edges were within about 0.8 eV, as often high as low. MgO's was about 3 eV too low, and that of an oxide of Al and Ti 1.5 eV too high. So a change in the barrier for electrons between insulators was no better than predicting none.", "caveats": ["By our own rule, a cell is partly crystallised if its cations' strongest Bragg peak is over half a perfect crystal's. Glassy ones have 0.15 to 0.4 of it, and some lie between.", "The hybrid's gaps of these glasses can miss those of real films by about 2 eV either way. Silica's is 9.9 eV against a measured 8.9 (Afanas'ev and Stesmans, 2000), and MgO's barriers on GaN are 2.3 eV for holes and 0.1 for electrons, against a measured 1.2 and 2.8 (Supardan and colleagues, 2019)."], "quench_ps": 13.8, "partly_crystallised": false, "strongest_bragg_peak_of_the_cations": 0.261, "barriers_ev": {"electrons": -0.264, "holes": 3.005}, "r2scan_gap_at_one_k_point_ev": 2.315, "largest_force_left_ev_angstrom": 0.036, "structure_from_learned_potential": {"lattice_angstrom": [[9.228, 5.328, 0.0], [-9.228, 5.328, 0.0], [0.0, 0.0, 44.843]], "sites_fractional": [["Si", 0.9979, 0.5027, 0.6104], ["Si", 0.1674, 0.8364, 0.6114], ["Si", 0.9964, 0.9986, 0.6116], ["Si", 0.1638, 0.3321, 0.6114], ["Si", 0.3259, 0.6642, 0.6115], ["Si", 0.3313, 0.1665, 0.6109], ["Si", 0.4938, 0.5, 0.6122], ["Si", 0.6635, 0.8347, 0.612], ["Si", 0.4998, 0.0051, 0.6102], ["Si", 0.6652, 0.335, 0.613], ["Si", 0.8356, 0.6672, 0.613], ["Si", 0.8305, 0.1662, 0.6102], ["C", 0.1639, 0.6689, 0.5968], ["C", 0.3319, 0.0011, 0.5966], ["C", 0.1636, 0.1655, 0.5973], ["C", 0.3292, 0.4991, 0.597], ["C", 0.497, 0.8337, 0.5979], ["C", 0.4984, 0.3347, 0.5979], ["C", 0.666, 0.6674, 0.599], ["C", 0.8304, 0.9989, 0.5972], ["C", 0.6667, 0.1703, 0.5967], ["C", 0.8305, 0.5007, 0.5975], ["C", 0.9992, 0.8338, 0.5977], ["C", 0.9983, 0.3343, 0.5973], ["Si", 0.1662, 0.6673, 0.5549], ["Si", 0.3329, 0.0, 0.5548], ["Si", 0.1661, 0.1664, 0.5552], ["Si", 0.3326, 0.4996, 0.5551], ["Si", 0.4996, 0.8332, 0.5553], ["Si", 0.4999, 0.3337, 0.5555], ["Si", 0.6667, 0.6668, 0.5558], ["Si", 0.8327, 0.9994, 0.555], ["Si", 0.6668, 0.1678, 0.5549], ["Si", 0.8324, 0.5001, 0.5553], ["Si", 0.9998, 0.8332, 0.5553], ["Si", 0.9999, 0.3336, 0.555], ["C", 0.1667, 0.5, 0.541], ["C", 0.3333, 0.8333, 0.541], ["C", 0.1667, 1.0, 0.541], ["C", 0.3333, 0.3333, 0.541], ["C", 0.5, 0.6667, 0.541], ["C", 0.5, 0.1667, 0.541], ["C", 0.6667, 0.5, 0.541], ["C", 0.8333, 0.8333, 0.541], ["C", 0.6667, 1.0, 0.541], ["C", 0.8333, 0.3333, 0.541], ["C", 0.0, 0.6667, 0.541], ["C", 0.0, 0.1667, 0.541], ["Si", 0.1667, 0.5, 0.4988], ["Si", 0.3333, 0.8333, 0.4988], ["Si", 0.1667, 1.0, 0.4988], ["Si", 0.3333, 0.3333, 0.4988], ["Si", 0.5, 0.6667, 0.4988], ["Si", 0.5, 0.1667, 0.4988], ["Si", 0.6667, 0.5, 0.4988], ["Si", 0.8333, 0.8333, 0.4988], ["Si", 0.6667, 1.0, 0.4988], ["Si", 0.8333, 0.3333, 0.4988], ["Si", 0.0, 0.6667, 0.4988], ["Si", 0.0, 0.1667, 0.4988], ["C", 0.1667, 0.6667, 0.4847], ["C", 0.3333, 0.0, 0.4847], ["C", 0.1667, 0.1667, 0.4847], ["C", 0.3333, 0.5, 0.4847], ["C", 0.5, 0.8333, 0.4847], ["C", 0.5, 0.3333, 0.4847], ["C", 0.6667, 0.6667, 0.4847], ["C", 0.8333, 0.0, 0.4847], ["C", 0.6667, 0.1667, 0.4847], ["C", 0.8333, 0.5, 0.4847], ["C", 0.0, 0.8333, 0.4847], ["C", 0.0, 0.3333, 0.4847], ["Si", 0.1667, 0.6667, 0.4427], ["Si", 0.3333, 0.0, 0.4427], ["Si", 0.1667, 0.1667, 0.4427], ["Si", 0.3333, 0.5, 0.4427], ["Si", 0.5, 0.8333, 0.4427], ["Si", 0.5, 0.3333, 0.4427], ["Si", 0.6667, 0.6667, 0.4427], ["Si", 0.8333, 0.0, 0.4427], ["Si", 0.6667, 0.1667, 0.4427], ["Si", 0.8333, 0.5, 0.4427], ["Si", 0.0, 0.8333, 0.4427], ["Si", 0.0, 0.3333, 0.4427], ["C", 1.0, 0.5, 0.4287], ["C", 0.1667, 0.8333, 0.4287], ["C", 0.0, 0.0, 0.4287], ["C", 0.1667, 0.3333, 0.4287], ["C", 0.3333, 0.6667, 0.4287], ["C", 0.3333, 0.1667, 0.4287], ["C", 0.5, 0.5, 0.4287], ["C", 0.6667, 0.8333, 0.4287], ["C", 0.5, 1.0, 0.4287], ["C", 0.6667, 0.3333, 0.4287], ["C", 0.8333, 0.6667, 0.4287], ["C", 0.8333, 0.1667, 0.4287], ["Si", 1.0, 0.5, 0.3865], ["Si", 0.1667, 0.8333, 0.3865], ["Si", 0.0, 0.0, 0.3865], ["Si", 0.1667, 0.3333, 0.3865], ["Si", 0.3333, 0.6667, 0.3865], ["Si", 0.3333, 0.1667, 0.3865], ["Si", 0.5, 0.5, 0.3865], ["Si", 0.6667, 0.8333, 0.3865], ["Si", 0.5, 1.0, 0.3865], ["Si", 0.6667, 0.3333, 0.3865], ["Si", 0.8333, 0.6667, 0.3865], ["Si", 0.8333, 0.1667, 0.3865], ["C", 0.1667, 0.6667, 0.3725], ["C", 0.3333, 0.0, 0.3725], ["C", 0.1667, 0.1667, 0.3725], ["C", 0.3333, 0.5, 0.3725], ["C", 0.5, 0.8333, 0.3725], ["C", 0.5, 0.3333, 0.3725], ["C", 0.6667, 0.6667, 0.3725], ["C", 0.8333, 0.0, 0.3725], ["C", 0.6667, 0.1667, 0.3725], ["C", 0.8333, 0.5, 0.3725], ["C", 0.0, 0.8333, 0.3725], ["C", 0.0, 0.3333, 0.3725], ["H", 0.1667, 0.6667, 0.3486], ["H", 0.3333, 0.0, 0.3486], ["H", 0.1667, 0.1667, 0.3486], ["H", 0.3333, 0.5, 0.3486], ["H", 0.5, 0.8333, 0.3486], ["H", 0.5, 0.3333, 0.3486], ["H", 0.6667, 0.6667, 0.3486], ["H", 0.8333, 0.0, 0.3486], ["H", 0.6667, 0.1667, 0.3486], ["H", 0.8333, 0.5, 0.3486], ["H", 0.0, 0.8333, 0.3486], ["H", 0.0, 0.3333, 0.3486], ["Si", 0.9995, 0.5046, 0.9975], ["Si", 0.1691, 0.837, 0.0015], ["Si", 0.002, 0.0048, 0.0045], ["Si", 0.1684, 0.3364, 0.9987], ["Si", 0.3357, 0.6692, 0.9985], ["Si", 0.3347, 0.1701, 0.0017], ["Si", 0.4999, 0.5019, 0.9993], ["Si", 0.6672, 0.8356, 0.9998], ["Si", 0.5054, 0.0034, 0.0005], ["Si", 0.6687, 0.3401, 0.9998], ["Si", 0.8354, 0.6744, 0.9985], ["Si", 0.8351, 0.1707, 0.9985], ["C", 0.1679, 0.669, 0.0128], ["C", 0.3368, 0.0033, 0.0142], ["C", 0.1693, 0.1714, 0.0154], ["C", 0.3338, 0.5027, 0.0136], ["C", 0.5016, 0.8353, 0.0141], ["C", 0.5005, 0.3356, 0.014], ["C", 0.6679, 0.6695, 0.0132], ["C", 0.8332, 0.0031, 0.014], ["C", 0.6697, 0.1721, 0.0139], ["C", 0.835, 0.5068, 0.0131], ["C", 0.0013, 0.8356, 0.0151], ["C", 0.0012, 0.3375, 0.0124], ["Si", 0.1667, 0.6665, 0.0555], ["Si", 0.3342, 0.0006, 0.0565], ["Si", 0.1676, 0.1683, 0.0569], ["Si", 0.3332, 0.5006, 0.0556], ["Si", 0.5002, 0.8332, 0.056], ["Si", 0.5, 0.3337, 0.0562], ["Si", 0.6668, 0.667, 0.0557], ["Si", 0.8326, 0.0007, 0.0564], ["Si", 0.6676, 0.1679, 0.0559], ["Si", 0.8337, 0.5013, 0.0555], ["Si", 0.9997, 0.8326, 0.0568], ["Si", 0.0001, 0.3344, 0.0552], ["C", 0.1667, 0.5, 0.0701], ["C", 0.3333, 0.8333, 0.0701], ["C", 0.1667, 1.0, 0.0701], ["C", 0.3333, 0.3333, 0.0701], ["C", 0.5, 0.6667, 0.0701], ["C", 0.5, 0.1667, 0.0701], ["C", 0.6667, 0.5, 0.0701], ["C", 0.8333, 0.8333, 0.0701], ["C", 0.6667, 1.0, 0.0701], ["C", 0.8333, 0.3333, 0.0701], ["C", 0.0, 0.6667, 0.0701], ["C", 0.0, 0.1667, 0.0701], ["Si", 0.1667, 0.5, 0.1123], ["Si", 0.3333, 0.8333, 0.1123], ["Si", 0.1667, 1.0, 0.1123], ["Si", 0.3333, 0.3333, 0.1123], ["Si", 0.5, 0.6667, 0.1123], ["Si", 0.5, 0.1667, 0.1123], ["Si", 0.6667, 0.5, 0.1123], ["Si", 0.8333, 0.8333, 0.1123], ["Si", 0.6667, 1.0, 0.1123], ["Si", 0.8333, 0.3333, 0.1123], ["Si", 0.0, 0.6667, 0.1123], ["Si", 0.0, 0.1667, 0.1123], ["C", 0.1667, 0.6667, 0.1264], ["C", 0.3333, 0.0, 0.1264], ["C", 0.1667, 0.1667, 0.1264], ["C", 0.3333, 0.5, 0.1264], ["C", 0.5, 0.8333, 0.1264], ["C", 0.5, 0.3333, 0.1264], ["C", 0.6667, 0.6667, 0.1264], ["C", 0.8333, 0.0, 0.1264], ["C", 0.6667, 0.1667, 0.1264], ["C", 0.8333, 0.5, 0.1264], ["C", 0.0, 0.8333, 0.1264], ["C", 0.0, 0.3333, 0.1264], ["Si", 0.1667, 0.6667, 0.1685], ["Si", 0.3333, 0.0, 0.1685], ["Si", 0.1667, 0.1667, 0.1685], ["Si", 0.3333, 0.5, 0.1685], ["Si", 0.5, 0.8333, 0.1685], ["Si", 0.5, 0.3333, 0.1685], ["Si", 0.6667, 0.6667, 0.1685], ["Si", 0.8333, 0.0, 0.1685], ["Si", 0.6667, 0.1667, 0.1685], ["Si", 0.8333, 0.5, 0.1685], ["Si", 0.0, 0.8333, 0.1685], ["Si", 0.0, 0.3333, 0.1685], ["C", 1.0, 0.5, 0.1824], ["C", 0.1667, 0.8333, 0.1824], ["C", 0.0, 0.0, 0.1824], ["C", 0.1667, 0.3333, 0.1824], ["C", 0.3333, 0.6667, 0.1824], ["C", 0.3333, 0.1667, 0.1824], ["C", 0.5, 0.5, 0.1824], ["C", 0.6667, 0.8333, 0.1824], ["C", 0.5, 1.0, 0.1824], ["C", 0.6667, 0.3333, 0.1824], ["C", 0.8333, 0.6667, 0.1824], ["C", 0.8333, 0.1667, 0.1824], ["Si", 1.0, 0.5, 0.2246], ["Si", 0.1667, 0.8333, 0.2246], ["Si", 0.0, 0.0, 0.2246], ["Si", 0.1667, 0.3333, 0.2246], ["Si", 0.3333, 0.6667, 0.2246], ["Si", 0.3333, 0.1667, 0.2246], ["Si", 0.5, 0.5, 0.2246], ["Si", 0.6667, 0.8333, 0.2246], ["Si", 0.5, 1.0, 0.2246], ["Si", 0.6667, 0.3333, 0.2246], ["Si", 0.8333, 0.6667, 0.2246], ["Si", 0.8333, 0.1667, 0.2246], ["C", 0.1667, 0.6667, 0.2387], ["C", 0.3333, 0.0, 0.2387], ["C", 0.1667, 0.1667, 0.2387], ["C", 0.3333, 0.5, 0.2387], ["C", 0.5, 0.8333, 0.2387], ["C", 0.5, 0.3333, 0.2387], ["C", 0.6667, 0.6667, 0.2387], ["C", 0.8333, 0.0, 0.2387], ["C", 0.6667, 0.1667, 0.2387], ["C", 0.8333, 0.5, 0.2387], ["C", 0.0, 0.8333, 0.2387], ["C", 0.0, 0.3333, 0.2387], ["H", 0.1667, 0.6667, 0.2625], ["H", 0.3333, 0.0, 0.2625], ["H", 0.1667, 0.1667, 0.2625], ["H", 0.3333, 0.5, 0.2625], ["H", 0.5, 0.8333, 0.2625], ["H", 0.5, 0.3333, 0.2625], ["H", 0.6667, 0.6667, 0.2625], ["H", 0.8333, 0.0, 0.2625], ["H", 0.6667, 0.1667, 0.2625], ["H", 0.8333, 0.5, 0.2625], ["H", 0.0, 0.8333, 0.2625], ["H", 0.0, 0.3333, 0.2625], ["O", 0.0852, 0.2634, 0.7069], ["O", 0.8476, 0.7485, 0.8968], ["Lu", 0.7737, 0.5667, 0.8034], ["Lu", 0.3481, 0.8104, 0.7354], ["O", 0.3002, 0.3623, 0.7631], ["Lu", 0.0277, 0.8516, 0.745], ["O", 0.8016, 0.3982, 0.8977], ["Si", 0.8011, 0.4025, 0.8613], ["O", 0.5073, 0.624, 0.9079], ["O", 0.6016, 0.5298, 0.7766], ["O", 0.0005, 0.9783, 0.7089], ["Lu", 0.4104, 0.7756, 0.8218], ["O", 0.48, 0.056, 0.7396], ["O", 0.6644, 0.3398, 0.6493], ["O", 0.0412, 0.5026, 0.7069], ["O", 0.9927, 0.5171, 0.9615], ["O", 0.9879, 0.9921, 0.6483], ["O", 0.3845, 0.2533, 0.8995], ["O", 0.5167, 0.0049, 0.964], ["Lu", 0.8525, 0.2411, 0.801], ["O", 0.6252, 0.3699, 0.7245], ["O", 0.2357, 0.4544, 0.8902], ["O", 0.1674, 0.8629, 0.9646], ["O", 0.7894, 0.2529, 0.8489], ["O", 0.9304, 0.1013, 0.8153], ["Lu", 0.5545, 0.3968, 0.6804], ["O", 0.6269, 0.8939, 0.8409], ["Lu", 0.9838, 0.3364, 0.6739], ["Lu", 0.4572, 0.3148, 0.8559], ["Lu", 0.852, 0.8879, 0.9329], ["O", 0.0179, 0.0067, 0.9673], ["O", 0.6811, 0.434, 0.846], ["O", 0.8538, 0.6745, 0.6498], ["Lu", 0.1833, 0.4478, 0.7366], ["O", 0.6828, 0.0641, 0.779], ["O", 0.8349, 0.8782, 0.7604], ["O", 0.7142, 0.9331, 0.9018], ["Lu", 0.8234, 0.8177, 0.6797], ["Lu", 0.6214, 0.6958, 0.7417], ["O", 0.0904, 0.7076, 0.8955], ["O", 0.9837, 0.7344, 0.7892], ["O", 0.2043, 0.7769, 0.8342], ["Lu", 0.3082, 0.0283, 0.8923], ["O", 0.7087, 0.9018, 0.7091], ["Lu", 0.6308, 0.0501, 0.8692], ["Lu", 0.9171, 0.5976, 0.9286], ["O", 0.4442, 0.8714, 0.6927], ["O", 0.9473, 0.5363, 0.8452], ["Lu", 0.4686, 0.6797, 0.6777], ["Si", 0.3947, 0.576, 0.8804], ["Lu", 0.7611, 0.8922, 0.8034], ["Lu", 0.3399, 0.3831, 0.9328], ["Lu", 0.1521, 0.5906, 0.8676], ["O", 0.3114, 0.6523, 0.6472], ["Lu", 0.6828, 0.7576, 0.8718], ["Lu", 0.0364, 0.6718, 0.6803], ["Lu", 0.8915, 0.0864, 0.7309], ["O", 0.4595, 0.1026, 0.8528], ["Lu", 0.3406, 0.9958, 0.6781], ["O", 0.1746, 0.8432, 0.6485], ["Lu", 0.1559, 0.1544, 0.6777], ["O", 0.3469, 0.6792, 0.9624], ["O", 0.8259, 0.1629, 0.9622], ["O", 0.1186, 0.9889, 0.919], ["O", 0.5154, 0.1904, 0.7897], ["O", 0.004, 0.2697, 0.7659], ["O", 0.3093, 0.1519, 0.9638], ["O", 0.1511, 0.3185, 0.6481], ["O", 0.387, 0.7231, 0.8724], ["O", 0.8479, 0.7007, 0.9616], ["O", 0.8034, 0.7531, 0.8333], ["Lu", 0.8399, 0.4339, 0.7325], ["O", 0.6681, 0.3449, 0.9634], ["O", 0.1909, 0.8462, 0.713], ["O", 0.1848, 0.6274, 0.7595], ["O", 0.3177, 0.2702, 0.8198], ["O", 0.8266, 0.1607, 0.6468], ["O", 0.8956, 0.6557, 0.7179], ["O", 0.3534, 0.2011, 0.7026], ["O", 0.3267, 0.1601, 0.6474], ["O", 0.1653, 0.9943, 0.8549], ["O", 0.5044, 0.0193, 0.9079], ["Si", 0.5308, 0.0633, 0.7735], ["O", 0.1936, 0.0464, 0.7735], ["Lu", 0.002, 0.7831, 0.8589], ["Lu", 0.6603, 0.0329, 0.6789], ["O", 0.9975, 0.5076, 0.6468], ["O", 0.6615, 0.8406, 0.6496], ["O", 0.8616, 0.4364, 0.7828], ["O", 0.6267, 0.621, 0.6979], ["Lu", 0.4286, 0.2487, 0.7478], ["Lu", 0.0837, 0.6109, 0.7981], ["Lu", 0.5033, 0.8298, 0.9339], ["O", 0.4818, 0.5025, 0.6486], ["O", 0.5281, 0.7296, 0.7886], ["O", 0.2391, 0.5478, 0.8211], ["O", 0.4973, 0.4902, 0.9636], ["O", 0.3986, 0.6333, 0.7247], ["Lu", 0.2948, 0.0207, 0.8154], ["O", 0.3973, 0.9127, 0.7882], ["Si", 0.161, 0.005, 0.9531], ["O", 0.6736, 0.8414, 0.9627], ["Lu", 0.1298, 0.1882, 0.7911], ["Lu", 0.677, 0.1925, 0.9383], ["Lu", 0.4099, 0.497, 0.8002], ["O", 0.8038, 0.2133, 0.7083], ["O", 0.4791, 0.545, 0.8529], ["O", 0.174, 0.3247, 0.9629], ["O", 0.5055, 0.0248, 0.6463]]}, "structure_after_r2scan": {"lattice_angstrom": [[9.228, 5.328, 0.0], [-9.228, 5.328, 0.0], [0.0, 0.0, 44.843]], "sites_fractional": [["Si", 0.998, 0.499, 0.6102], ["Si", 0.1668, 0.8332, 0.6111], ["Si", 0.996, 0.9958, 0.6112], ["Si", 0.1643, 0.3291, 0.6112], ["Si", 0.3261, 0.6616, 0.6113], ["Si", 0.3325, 0.1647, 0.6108], ["Si", 0.494, 0.4972, 0.6116], ["Si", 0.6638, 0.832, 0.6116], ["Si", 0.5004, 0.0027, 0.6102], ["Si", 0.6661, 0.333, 0.6124], ["Si", 0.8365, 0.6644, 0.6125], ["Si", 0.8299, 0.1634, 0.61], ["C", 0.1638, 0.6662, 0.5968], ["C", 0.3323, 0.9988, 0.5968], ["C", 0.1642, 0.163, 0.5974], ["C", 0.3294, 0.497, 0.5969], ["C", 0.4972, 0.8315, 0.5979], ["C", 0.4988, 0.3327, 0.5977], ["C", 0.6665, 0.6651, 0.599], ["C", 0.8305, 0.9968, 0.5971], ["C", 0.6665, 0.1678, 0.5967], ["C", 0.8314, 0.4984, 0.5973], ["C", 0.9994, 0.8317, 0.5975], ["C", 0.9985, 0.3314, 0.5973], ["Si", 0.1662, 0.6668, 0.5549], ["Si", 0.3329, 0.9996, 0.5549], ["Si", 0.1662, 0.1659, 0.5552], ["Si", 0.3324, 0.4991, 0.5551], ["Si", 0.4995, 0.8329, 0.5554], ["Si", 0.4999, 0.3333, 0.5554], ["Si", 0.6669, 0.6663, 0.5558], ["Si", 0.8326, 0.9991, 0.555], ["Si", 0.6667, 0.1674, 0.5549], ["Si", 0.8327, 0.4997, 0.5552], ["Si", 0.9999, 0.8328, 0.5552], ["Si", 0.9999, 0.3331, 0.555], ["C", 0.1667, 0.5, 0.541], ["C", 0.3333, 0.8333, 0.541], ["C", 0.1667, 1.0, 0.541], ["C", 0.3333, 0.3333, 0.541], ["C", 0.5, 0.6667, 0.541], ["C", 0.5, 0.1667, 0.541], ["C", 0.6667, 0.5, 0.541], ["C", 0.8333, 0.8333, 0.541], ["C", 0.6667, 1.0, 0.541], ["C", 0.8333, 0.3333, 0.541], ["C", 0.0, 0.6667, 0.541], ["C", 0.0, 0.1667, 0.541], ["Si", 0.1667, 0.5, 0.4988], ["Si", 0.3333, 0.8333, 0.4988], ["Si", 0.1667, 1.0, 0.4988], ["Si", 0.3333, 0.3333, 0.4988], ["Si", 0.5, 0.6667, 0.4988], ["Si", 0.5, 0.1667, 0.4988], ["Si", 0.6667, 0.5, 0.4988], ["Si", 0.8333, 0.8333, 0.4988], ["Si", 0.6667, 1.0, 0.4988], ["Si", 0.8333, 0.3333, 0.4988], ["Si", 0.0, 0.6667, 0.4988], ["Si", 0.0, 0.1667, 0.4988], ["C", 0.1667, 0.6667, 0.4847], ["C", 0.3333, 0.0, 0.4847], ["C", 0.1667, 0.1667, 0.4847], ["C", 0.3333, 0.5, 0.4847], ["C", 0.5, 0.8333, 0.4847], ["C", 0.5, 0.3333, 0.4847], ["C", 0.6667, 0.6667, 0.4847], ["C", 0.8333, 0.0, 0.4847], ["C", 0.6667, 0.1667, 0.4847], ["C", 0.8333, 0.5, 0.4847], ["C", 0.0, 0.8333, 0.4847], ["C", 0.0, 0.3333, 0.4847], ["Si", 0.1667, 0.6667, 0.4427], ["Si", 0.3333, 0.0, 0.4427], ["Si", 0.1667, 0.1667, 0.4427], ["Si", 0.3333, 0.5, 0.4427], ["Si", 0.5, 0.8333, 0.4427], ["Si", 0.5, 0.3333, 0.4427], ["Si", 0.6667, 0.6667, 0.4427], ["Si", 0.8333, 0.0, 0.4427], ["Si", 0.6667, 0.1667, 0.4427], ["Si", 0.8333, 0.5, 0.4427], ["Si", 0.0, 0.8333, 0.4427], ["Si", 0.0, 0.3333, 0.4427], ["C", 1.0, 0.5, 0.4287], ["C", 0.1667, 0.8333, 0.4287], ["C", 0.0, 0.0, 0.4287], ["C", 0.1667, 0.3333, 0.4287], ["C", 0.3333, 0.6667, 0.4287], ["C", 0.3333, 0.1667, 0.4287], ["C", 0.5, 0.5, 0.4287], ["C", 0.6667, 0.8333, 0.4287], ["C", 0.5, 1.0, 0.4287], ["C", 0.6667, 0.3333, 0.4287], ["C", 0.8333, 0.6667, 0.4287], ["C", 0.8333, 0.1667, 0.4287], ["Si", 1.0, 0.5, 0.3865], ["Si", 0.1667, 0.8333, 0.3865], ["Si", 0.0, 0.0, 0.3865], ["Si", 0.1667, 0.3333, 0.3865], ["Si", 0.3333, 0.6667, 0.3865], ["Si", 0.3333, 0.1667, 0.3865], ["Si", 0.5, 0.5, 0.3865], ["Si", 0.6667, 0.8333, 0.3865], ["Si", 0.5, 1.0, 0.3865], ["Si", 0.6667, 0.3333, 0.3865], ["Si", 0.8333, 0.6667, 0.3865], ["Si", 0.8333, 0.1667, 0.3865], ["C", 0.1667, 0.6667, 0.3725], ["C", 0.3333, 0.0, 0.3725], ["C", 0.1667, 0.1667, 0.3725], ["C", 0.3333, 0.5, 0.3725], ["C", 0.5, 0.8333, 0.3725], ["C", 0.5, 0.3333, 0.3725], ["C", 0.6667, 0.6667, 0.3725], ["C", 0.8333, 0.0, 0.3725], ["C", 0.6667, 0.1667, 0.3725], ["C", 0.8333, 0.5, 0.3725], ["C", 0.0, 0.8333, 0.3725], ["C", 0.0, 0.3333, 0.3725], ["H", 0.1667, 0.6667, 0.3486], ["H", 0.3333, 0.0, 0.3486], ["H", 0.1667, 0.1667, 0.3486], ["H", 0.3333, 0.5, 0.3486], ["H", 0.5, 0.8333, 0.3486], ["H", 0.5, 0.3333, 0.3486], ["H", 0.6667, 0.6667, 0.3486], ["H", 0.8333, 0.0, 0.3486], ["H", 0.6667, 0.1667, 0.3486], ["H", 0.8333, 0.5, 0.3486], ["H", 0.0, 0.8333, 0.3486], ["H", 0.0, 0.3333, 0.3486], ["Si", 0.0002, 0.5024, 0.9979], ["Si", 0.1685, 0.8351, 0.0016], ["Si", 0.0015, 0.003, 0.0041], ["Si", 0.1687, 0.3353, 0.9985], ["Si", 0.3347, 0.6671, 0.9985], ["Si", 0.3337, 0.168, 0.0018], ["Si", 0.4998, 0.5003, 0.9994], ["Si", 0.6674, 0.8335, 0.0002], ["Si", 0.5042, 0.0011, 0.0005], ["Si", 0.6683, 0.3382, 0.9996], ["Si", 0.8351, 0.671, 0.9988], ["Si", 0.8351, 0.1692, 0.9984], ["C", 0.1677, 0.6678, 0.0129], ["C", 0.3364, 0.0018, 0.0141], ["C", 0.1685, 0.1696, 0.0151], ["C", 0.3339, 0.5015, 0.0135], ["C", 0.5014, 0.8336, 0.0139], ["C", 0.5002, 0.3338, 0.0138], ["C", 0.6679, 0.6675, 0.0133], ["C", 0.8335, 0.0018, 0.0138], ["C", 0.6691, 0.1703, 0.0136], ["C", 0.8348, 0.5043, 0.0131], ["C", 0.0008, 0.8342, 0.0149], ["C", 0.0014, 0.3357, 0.0124], ["Si", 0.1667, 0.6663, 0.0556], ["Si", 0.3342, 0.0004, 0.0564], ["Si", 0.1674, 0.168, 0.0567], ["Si", 0.3332, 0.5004, 0.0556], ["Si", 0.5001, 0.8328, 0.056], ["Si", 0.4998, 0.3331, 0.0561], ["Si", 0.6667, 0.6665, 0.0557], ["Si", 0.8328, 0.0005, 0.0563], ["Si", 0.6674, 0.1676, 0.0558], ["Si", 0.8336, 0.5008, 0.0555], ["Si", 0.9995, 0.8323, 0.0567], ["Si", 0.0002, 0.334, 0.0552], ["C", 0.1667, 0.5, 0.0701], ["C", 0.3333, 0.8333, 0.0701], ["C", 0.1667, 1.0, 0.0701], ["C", 0.3333, 0.3333, 0.0701], ["C", 0.5, 0.6667, 0.0701], ["C", 0.5, 0.1667, 0.0701], ["C", 0.6667, 0.5, 0.0701], ["C", 0.8333, 0.8333, 0.0701], ["C", 0.6667, 1.0, 0.0701], ["C", 0.8333, 0.3333, 0.0701], ["C", 0.0, 0.6667, 0.0701], ["C", 0.0, 0.1667, 0.0701], ["Si", 0.1667, 0.5, 0.1123], ["Si", 0.3333, 0.8333, 0.1123], ["Si", 0.1667, 1.0, 0.1123], ["Si", 0.3333, 0.3333, 0.1123], ["Si", 0.5, 0.6667, 0.1123], ["Si", 0.5, 0.1667, 0.1123], ["Si", 0.6667, 0.5, 0.1123], ["Si", 0.8333, 0.8333, 0.1123], ["Si", 0.6667, 1.0, 0.1123], ["Si", 0.8333, 0.3333, 0.1123], ["Si", 0.0, 0.6667, 0.1123], ["Si", 0.0, 0.1667, 0.1123], ["C", 0.1667, 0.6667, 0.1264], ["C", 0.3333, 0.0, 0.1264], ["C", 0.1667, 0.1667, 0.1264], ["C", 0.3333, 0.5, 0.1264], ["C", 0.5, 0.8333, 0.1264], ["C", 0.5, 0.3333, 0.1264], ["C", 0.6667, 0.6667, 0.1264], ["C", 0.8333, 0.0, 0.1264], ["C", 0.6667, 0.1667, 0.1264], ["C", 0.8333, 0.5, 0.1264], ["C", 0.0, 0.8333, 0.1264], ["C", 0.0, 0.3333, 0.1264], ["Si", 0.1667, 0.6667, 0.1685], ["Si", 0.3333, 0.0, 0.1685], ["Si", 0.1667, 0.1667, 0.1685], ["Si", 0.3333, 0.5, 0.1685], ["Si", 0.5, 0.8333, 0.1685], ["Si", 0.5, 0.3333, 0.1685], ["Si", 0.6667, 0.6667, 0.1685], ["Si", 0.8333, 0.0, 0.1685], ["Si", 0.6667, 0.1667, 0.1685], ["Si", 0.8333, 0.5, 0.1685], ["Si", 0.0, 0.8333, 0.1685], ["Si", 0.0, 0.3333, 0.1685], ["C", 1.0, 0.5, 0.1824], ["C", 0.1667, 0.8333, 0.1824], ["C", 0.0, 0.0, 0.1824], ["C", 0.1667, 0.3333, 0.1824], ["C", 0.3333, 0.6667, 0.1824], ["C", 0.3333, 0.1667, 0.1824], ["C", 0.5, 0.5, 0.1824], ["C", 0.6667, 0.8333, 0.1824], ["C", 0.5, 1.0, 0.1824], ["C", 0.6667, 0.3333, 0.1824], ["C", 0.8333, 0.6667, 0.1824], ["C", 0.8333, 0.1667, 0.1824], ["Si", 1.0, 0.5, 0.2246], ["Si", 0.1667, 0.8333, 0.2246], ["Si", 0.0, 0.0, 0.2246], ["Si", 0.1667, 0.3333, 0.2246], ["Si", 0.3333, 0.6667, 0.2246], ["Si", 0.3333, 0.1667, 0.2246], ["Si", 0.5, 0.5, 0.2246], ["Si", 0.6667, 0.8333, 0.2246], ["Si", 0.5, 1.0, 0.2246], ["Si", 0.6667, 0.3333, 0.2246], ["Si", 0.8333, 0.6667, 0.2246], ["Si", 0.8333, 0.1667, 0.2246], ["C", 0.1667, 0.6667, 0.2387], ["C", 0.3333, 0.0, 0.2387], ["C", 0.1667, 0.1667, 0.2387], ["C", 0.3333, 0.5, 0.2387], ["C", 0.5, 0.8333, 0.2387], ["C", 0.5, 0.3333, 0.2387], ["C", 0.6667, 0.6667, 0.2387], ["C", 0.8333, 0.0, 0.2387], ["C", 0.6667, 0.1667, 0.2387], ["C", 0.8333, 0.5, 0.2387], ["C", 0.0, 0.8333, 0.2387], ["C", 0.0, 0.3333, 0.2387], ["H", 0.1667, 0.6667, 0.2625], ["H", 0.3333, 0.0, 0.2625], ["H", 0.1667, 0.1667, 0.2625], ["H", 0.3333, 0.5, 0.2625], ["H", 0.5, 0.8333, 0.2625], ["H", 0.5, 0.3333, 0.2625], ["H", 0.6667, 0.6667, 0.2625], ["H", 0.8333, 0.0, 0.2625], ["H", 0.6667, 0.1667, 0.2625], ["H", 0.8333, 0.5, 0.2625], ["H", 0.0, 0.8333, 0.2625], ["H", 0.0, 0.3333, 0.2625], ["O", 0.087, 0.2526, 0.7067], ["O", 0.8495, 0.732, 0.8969], ["Lu", 0.7741, 0.5448, 0.8033], ["Lu", 0.3487, 0.7971, 0.7347], ["O", 0.3036, 0.3463, 0.7629], ["Lu", 0.0275, 0.8363, 0.7447], ["O", 0.8038, 0.3837, 0.898], ["Si", 0.804, 0.3843, 0.8616], ["O", 0.5086, 0.6048, 0.9077], ["O", 0.6062, 0.5124, 0.7761], ["O", 0.0024, 0.966, 0.7084], ["Lu", 0.4132, 0.757, 0.821], ["O", 0.4858, 0.0422, 0.7392], ["O", 0.6659, 0.3375, 0.6488], ["O", 0.0425, 0.4923, 0.7069], ["O", 0.9952, 0.5124, 0.9618], ["O", 0.9865, 0.9867, 0.648], ["O", 0.3901, 0.2365, 0.8997], ["O", 0.514, 0.9999, 0.9639], ["Lu", 0.8554, 0.2214, 0.8011], ["O", 0.6252, 0.3575, 0.7229], ["O", 0.2354, 0.4363, 0.8897], ["O", 0.167, 0.8602, 0.9645], ["O", 0.7928, 0.2349, 0.8494], ["O", 0.933, 0.0814, 0.8149], ["Lu", 0.547, 0.3818, 0.679], ["O", 0.6295, 0.877, 0.8402], ["Lu", 0.9857, 0.3274, 0.6734], ["Lu", 0.4594, 0.2962, 0.8563], ["Lu", 0.848, 0.8697, 0.9336], ["O", 0.0165, 0.0026, 0.9664], ["O", 0.6833, 0.4144, 0.8462], ["O", 0.8566, 0.6693, 0.6494], ["Lu", 0.1853, 0.4337, 0.7368], ["O", 0.6886, 0.0482, 0.7781], ["O", 0.837, 0.8647, 0.7598], ["O", 0.7137, 0.9147, 0.9013], ["Lu", 0.8244, 0.8097, 0.6789], ["Lu", 0.6244, 0.6792, 0.7407], ["O", 0.0951, 0.6971, 0.8956], ["O", 0.9815, 0.7137, 0.7884], ["O", 0.2071, 0.7599, 0.8334], ["Lu", 0.3082, 0.0099, 0.8924], ["O", 0.7092, 0.8902, 0.709], ["Lu", 0.633, 0.031, 0.8693], ["Lu", 0.9179, 0.5873, 0.9289], ["O", 0.4449, 0.8601, 0.6922], ["O", 0.9505, 0.5179, 0.8457], ["Lu", 0.4702, 0.6705, 0.6768], ["Si", 0.3958, 0.5564, 0.8803], ["Lu", 0.7641, 0.872, 0.8033], ["Lu", 0.3431, 0.368, 0.9336], ["Lu", 0.156, 0.5767, 0.8684], ["O", 0.3129, 0.6495, 0.6471], ["Lu", 0.6832, 0.7384, 0.872], ["Lu", 0.0347, 0.6611, 0.6798], ["Lu", 0.8934, 0.0738, 0.731], ["O", 0.461, 0.0841, 0.8525], ["Lu", 0.3401, 0.9841, 0.6777], ["O", 0.1726, 0.8378, 0.6484], ["Lu", 0.156, 0.1439, 0.6771], ["O", 0.3435, 0.676, 0.9623], ["O", 0.8245, 0.161, 0.962], ["O", 0.1207, 0.982, 0.9184], ["O", 0.5229, 0.1769, 0.7892], ["O", 0.0094, 0.2543, 0.7662], ["O", 0.3076, 0.1495, 0.9633], ["O", 0.152, 0.3117, 0.648], ["O", 0.3907, 0.7049, 0.8718], ["O", 0.8474, 0.6927, 0.9615], ["O", 0.8043, 0.7323, 0.8331], ["Lu", 0.8389, 0.4191, 0.732], ["O", 0.6693, 0.3425, 0.9629], ["O", 0.1912, 0.8325, 0.7128], ["O", 0.1887, 0.614, 0.7594], ["O", 0.3225, 0.2527, 0.8196], ["O", 0.8246, 0.1562, 0.6467], ["O", 0.8945, 0.6425, 0.7179], ["O", 0.3503, 0.1825, 0.703], ["O", 0.3317, 0.1592, 0.6476], ["O", 0.1672, 0.9763, 0.8543], ["O", 0.5056, 0.0044, 0.9074], ["Si", 0.5368, 0.0488, 0.7731], ["O", 0.1954, 0.0266, 0.7738], ["Lu", 0.0033, 0.766, 0.8588], ["Lu", 0.6613, 0.0236, 0.6789], ["O", 0.9977, 0.4991, 0.6467], ["O", 0.6625, 0.8352, 0.6495], ["O", 0.8645, 0.4168, 0.7825], ["O", 0.628, 0.6087, 0.6967], ["Lu", 0.4334, 0.2348, 0.7474], ["Lu", 0.0847, 0.5921, 0.7977], ["Lu", 0.5041, 0.8224, 0.9348], ["O", 0.4812, 0.4965, 0.6481], ["O", 0.5318, 0.7113, 0.7881], ["O", 0.242, 0.5285, 0.8199], ["O", 0.4986, 0.4893, 0.9637], ["O", 0.4006, 0.6187, 0.7242], ["Lu", 0.2985, 0.0013, 0.8154], ["O", 0.4036, 0.8981, 0.7878], ["Si", 0.1602, 0.0009, 0.9527], ["O", 0.6739, 0.8365, 0.963], ["Lu", 0.1346, 0.1704, 0.7914], ["Lu", 0.6738, 0.1862, 0.9384], ["Lu", 0.4131, 0.4791, 0.8002], ["O", 0.8069, 0.2033, 0.7087], ["O", 0.4804, 0.525, 0.8527], ["O", 0.1773, 0.3262, 0.9627], ["O", 0.5072, 0.02, 0.6465]]}, "definitions": "The barrier for holes is the channel's valence edge less the insulator's, and that for electrons is the insulator's conduction edge less the channel's. By our own rule, the glass's valence edge passes over one filled level for every 20 anions, which in oxides usually puts it 0.2 to 0.7 eV under the highest, and with nitrogen can put it further. Its conduction edge passes over up to as many empty levels that are spread over fewer than ten atoms.", "run_times": ["r²SCAN and HSE06 on the channel's crystal (8 atoms): 8 s on 16 vCPUs (Intel Xeon).", "melt, quench and vibrations of the glass with PET-MAD, 6 runs (102 atoms): 2,100 to 2,197 s each on 4 vCPUs (AMD EPYC).", "r²SCAN relaxation of the glass in the DFT code, 6 runs (102 atoms): 210 to 1,377 s each on 16 vCPUs (AMD EPYC, Intel Xeon).", "levels of the glass in the DFT code, once with HSE06 and twice with dielectric-dependent PBE0, 6 runs (102 atoms): 785 to 1,165 s each on 16 vCPUs (AMD EPYC, Intel Xeon).", "melt and quench of the insulator on the channel with PET-MAD, 10 runs (277 atoms): 814 to 1,359 s each on 16 vCPUs (AMD EPYC, Intel Xeon).", "r²SCAN relaxation of the stack in the DFT code, 10 runs (373 atoms): 285 to 1,320 s each on 16 vCPUs (Intel Xeon)."]}